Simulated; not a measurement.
{"formula": "Mg2HfIn4", "space_group": "Cmmm", "property": "relaxed structure and formation energy", "method": {"name": "r²SCAN", "program": "dft", "known_error": "On alloys and other crystals with few anions or none in our tests, it missed measured formation enthalpies by 0.05 eV per atom and volumes by 1.5% on average. Its competing phases and elements may have used any of our builds. Put on one zero, their energies agreed within 0.13 meV per atom in nine of ten, but about one magnetic run in fifty ended in another state."}, "notes": ["A learned potential took the relaxation's first steps, and DFT finished it. No distortion of lower symmetry was looked for, except any that an order of spins or orbitals brings, so the crystal may be unstable against one.", "The values with spin–orbit coupling rest on a further run, with no atom moved. All the others leave it out.", "The hull is built from a list of measured and predicted phases of these elements, in the same method. Most of those were relaxed by a learned potential and then loosely by DFT, which in a few left the potential's cell as it was.", "In our tests the cohesive energies of 22 transition metals missed by 0.4 eV per atom on average, and a compound carries its elements' errors in proportion.", "The states at the Fermi level are averaged over about 0.1 eV.", "A label such as In1 counts that element's sites, in the structure's order.", "The formation energy is relative to hcp Mg, hcp Hf and tetragonal In.", "Our list of phases has no other structure of this formula, so none was compared."], "structure": {"cell": {"a": 8.341, "b": 8.963, "c": 4.495}, "sites": [["Mg", "4g", 0.2091, 0, 0], ["Hf", "2c", 0.5, 0, 0.5], ["In", "4f", 0.25, 0.25, 0.5], ["In", "4i", 0, 0.2755, 0]], "relaxed_in": "r²SCAN", "before_relaxation": {"source": "a calculated one from the Alexandria database", "space_group": "Cmmm", "cell": {"a": 8.391, "b": 8.967, "c": 4.573}, "sites": [["Mg", "4g", 0.2128, 0, 0], ["Hf", "2c", 0.5, 0, 0.5], ["In", "4f", 0.25, 0.25, 0.5], ["In", "4i", 0, 0.2762, 0]]}}, "values": {"formation_energy_eV_per_atom": -0.139, "energy_above_hull_meV_per_atom": 53, "cohesive_energy_eV_per_atom": 2.91, "band_gap_eV": 0.0, "states_at_fermi_level_per_eV_per_atom": 0.36, "unenhanced_sommerfeld_coefficient_mJ_per_K2_per_mol_of_atoms": 0.85, "density_g_per_cm3": 6.78, "volume_Å3_per_atom": 24.0, "magnetic_order": "none", "formation_energy_with_spin_orbit_eV_per_atom": -0.143, "band_gap_with_spin_orbit_eV": 0.0, "states_at_fermi_level_with_spin_orbit_per_eV_per_atom": 0.36, "dimensions_of_bonding": 3, "is_polar": false, "nearest_neighbours_Å": {"Hf–In": 3.02, "Mg–In": 3.02}, "neighbours": {"Mg": "8 In (2 at 3.02, 2 at 3.15 and 4 at 3.19 Å), 2 Hf at 3.31 Å and 1 Mg at 3.49 Å", "Hf": "8 In (4 at 3.02 and 4 at 3.06 Å) and 4 Mg at 3.31 Å [cuboctahedron]", "In1": "2 Hf at 3.06 Å, 4 In at 3.07 Å and 4 Mg at 3.19 Å", "In2": "2 Hf at 3.02 Å, 4 Mg (2 at 3.02 and 2 at 3.15 Å) and 4 In at 3.07 Å"}, "lowest_mixture_of_other_formulas": [{"formula": "Hf2In5", "space_group": "P4/mbm", "share_of_atoms": 0.5, "formation_energy_eV_per_atom": -0.251, "structure_is_from": "the Materials Project"}, {"formula": "MgIn", "space_group": "P4/mmm", "share_of_atoms": 0.286, "formation_energy_eV_per_atom": -0.136, "structure_is_from": "the Materials Project"}, {"formula": "Mg2In", "space_group": "P-62m", "share_of_atoms": 0.214, "formation_energy_eV_per_atom": -0.13, "structure_is_from": "the Materials Project"}], "energy_above_that_mixture_meV_per_atom": 53}, "notes_on_the_results": {"notes": ["No lower state came from starting with parallel or opposed spins. The first, coarse run had moments, which died in the relaxation."]}, "run_times": {"relaxation_and_ground_state": ["The learned potential PET-MAD, first guess at the structure, which DFT may not use (7 atoms): 10 s on 4 vCPUs (AMD EPYC).", "r²SCAN single point, 9 runs: from 12 s (7 atoms, 200 k-points, light settings) to 36 s (14 atoms, 96 k-points, spin-polarised, light settings) on 4 vCPUs (Intel Xeon), summing to 3.2 min.", "r²SCAN single point, 2 runs (14 atoms, spin-polarised, light settings): 7 s (112 k-points) and 8 s (100 k-points) on 16 vCPUs (AMD EPYC).", "r²SCAN relaxation, 3 runs (7 atoms): from 6 s (512 k-points, 4 steps) to 11 s (216 k-points, spin-polarised, 6 steps) on 16 vCPUs (AMD EPYC), summing to 25 s.", "r²SCAN single point with band energies (7 atoms, 288 k-points, bands at 231 k-points): 7 s on 16 vCPUs (AMD EPYC).", "r²SCAN single point with density of states (7 atoms, 128 k-points, 1,024-point k-mesh for the density of states): 21 s on 4 vCPUs (Intel Xeon).", "r²SCAN+SOC single point with density of states (7 atoms, 128 k-points, 1,024-point k-mesh for the density of states): 21 s on 16 vCPUs (AMD EPYC).", "Together these used 33 vCPU-minutes."]}}